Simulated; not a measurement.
{"formula": "BaCaLa2Co", "space_group": "P4/mmm", "property": "electric field gradients and quadrupole couplings", "method": {"name": "r²SCAN", "program": "dft", "known_error": "In our tests on 74 crystals, none a known magnet or with a U, 83 quadrupole couplings lay typically 10% from the measured ones, but small ones can be far off, and in four salts with nearly degenerate d orbitals Fe's Mössbauer splittings were mostly 1.6 to 3 times too large."}, "notes": ["The gradients are for atoms at rest. Vzz is the tensor's principal value of largest size. A coupling is the size of eQVzz/h, for the isotope's tabulated quadrupole moment Q (Stone, IAEA, INDC(NDS)-0833, 2021).", "The gradients are those of the magnetic state, whose order, uneven filling of the orbitals or slight distortion can give a site a gradient or an asymmetry that the structure's symmetry forbids. Where it makes a site's atoms differ, the largest is given. An NQR line leaves out the hyperfine field of that order, which would split it.", "The remaining notes are on the crystal's structure and ground state.", "r²SCAN puts the magnetic metals Cr, Fe and Co too low in energy beside many of their compounds, so one that has been made can seem unstable, most of all where that element is among its competing phases."], "caution": "Some of these results are doubtful; see the notes after them.", "structure": {"cell": {"a": 5.521, "c": 6.019}, "sites": [["Ba", "1a", 0, 0, 0], ["Ca", "1c", 0.5, 0.5, 0], ["La", "2e", 0, 0.5, 0.5], ["Co", "1d", 0.5, 0.5, 0.5]], "relaxed_in": "r²SCAN", "starting_structure": "a calculated one from the Alexandria database"}, "values": {"sites": {"Ba": {"Vzz_1e21_V_per_m2": 2.05, "asymmetry": 0.0, "isotope": "137Ba", "quadrupole_coupling_size_MHz": 11.7, "highest_NQR_line_MHz": 5.84}, "Ca": {"Vzz_1e21_V_per_m2": -5.57, "asymmetry": 0.0, "isotope": "43Ca", "quadrupole_coupling_size_MHz": 5.49, "highest_NQR_line_MHz": 1.18}, "La": {"Vzz_1e21_V_per_m2": 3.52, "asymmetry": 0.46, "isotope": "139La", "quadrupole_coupling_size_MHz": 17.5, "highest_NQR_line_MHz": 3.67}, "Co": {"Vzz_1e21_V_per_m2": -6.97, "asymmetry": 0.0, "Vzz_axis": "along c (towards a neighbouring Ca)", "isotope": "59Co", "quadrupole_coupling_size_MHz": 70.8, "highest_NQR_line_MHz": 15.2}}}, "ground_state": {"method": "r²SCAN", "program": "dft", "energy_above_hull_meV_per_atom": 110, "magnetic_order": "antiferromagnetic", "kind_of_order_is_decided_in_this_method": false}, "notes_on_the_results": {"notes": ["By Löwdin's projections, Co's d orbitals hold 7.96 electrons, and dxy + dx²−y² − (dxz + dyz)/2 − dz² is −0.04, with z along the axis of Vzz. These counts move charge from anions to cations, so they compare only between sites with like neighbours, and to about 0.03 electron. A positive imbalance makes Vzz more positive, but uneven p orbitals, which aren't counted, often outweigh it.", "At Ba, Ca and La, a coarser mesh of k-points may change the gradient by up to a quarter, or by 0.04 × 10²¹ V/m² where it is small.", "The remaining notes are on the crystal's structure and ground state.", "The magnetic order is undecided, since the lowest states are too close to rank with confidence. Only some starts reach its moments, and DFT often gives such a metal moments that the real one lacks, so this one's may not be real."]}, "run_times": {"this_property": ["r²SCAN single point with electric field gradients, 5 runs (10 atoms, spin-polarised): from 43 s (504 k-points) to 89 s (1,134 k-points) on 16 vCPUs (AMD EPYC), summing to 5.1 min.", "r²SCAN single point, 2 runs (10 atoms, 250 k-points, spin-polarised): 28 to 40 s each on 16 vCPUs (AMD EPYC).", "Together these used 1.7 vCPU-hours."]}}